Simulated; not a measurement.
{"formula": "CsNa2MoF6", "space_group": "P2_1/c", "property": "electric field gradients and quadrupole couplings", "method": {"name": "r²SCAN+U (U = 2.7 eV on Mo)", "program": "dft", "known_error": "In our tests on 74 crystals, none a known magnet or with a U, 83 quadrupole couplings lay typically 10% from the measured ones, but small ones can be far off, and in four salts with nearly degenerate d orbitals Fe's Mössbauer splittings were mostly 1.6 to 3 times too large."}, "notes": ["The gradients are for atoms at rest. Vzz is the tensor's principal value of largest size. A coupling is the size of eQVzz/h, for the isotope's tabulated quadrupole moment Q (Stone, IAEA, INDC(NDS)-0833, 2021). A site's number counts its element's sites in the structure's order.", "The gradients are those of the magnetic state, whose order, uneven filling of the orbitals or slight distortion can give a site a gradient or an asymmetry that the structure's symmetry forbids. Where it makes a site's atoms differ, the largest is given. An NQR line leaves out the hyperfine field of that order, which would split it.", "The remaining notes are on the crystal's structure and ground state.", "The gap in r²SCAN+U may be too narrow, but a U on Mo or W can also open a gap in a crystal that is really a metal.", "r²SCAN+U can choose the wrong magnetic order, or give one to a crystal that really has none."], "caution": "Some of these results are doubtful; see the notes after them.", "structure": {"cell": {"a": 6.394, "b": 6.245, "c": 10.574, "beta": 126.53}, "sites": [["Cs", "2a", 0, 0, 0], ["Na", "4e", 0.3132, 0.034, 0.7894], ["Mo", "2d", 0.5, 0, 0.5], ["F", "4e", 0.1107, 0.5824, 0.8406], ["F", "4e", 0.4111, 0.1902, 0.015], ["F", "4e", 0.4854, 0.627, 0.1772]], "relaxed_in": "r²SCAN+U (U = 2.7 eV on Mo)", "starting_structure": "a calculated one from the Alexandria database"}, "values": {"sites": {"Cs": {"Vzz_1e21_V_per_m2": -11.9, "asymmetry": 0.86, "isotope": "133Cs", "quadrupole_coupling_size_MHz": 0.99, "highest_NQR_line_MHz": 0.195}, "Na": {"Vzz_1e21_V_per_m2": 0.96, "asymmetry": 0.89, "Vzz_axis": "at 72° to its shortest bond (to F)", "isotope": "23Na", "quadrupole_coupling_size_MHz": 2.41, "highest_NQR_line_MHz": 1.36}, "Mo": {"Vzz_1e21_V_per_m2": 3.3, "asymmetry": 0.81, "isotope": "95Mo", "quadrupole_coupling_size_MHz": 1.75, "highest_NQR_line_MHz": 0.478}, "F1": {"Vzz_1e21_V_per_m2": 7.19, "asymmetry": 0.07}, "F2": {"Vzz_1e21_V_per_m2": 6.78, "asymmetry": 0.17}, "F3": {"Vzz_1e21_V_per_m2": 6.22, "asymmetry": 0.26}}}, "ground_state": {"method": "r²SCAN+U", "program": "dft", "energy_above_hull_meV_per_atom": 59, "magnetic_order": "ferromagnetic", "kind_of_order_is_decided_in_this_method": false}, "notes_on_the_results": {"notes": ["Where the asymmetry is near 1, Vzz's sign and axis say little.", "The remaining notes are on the crystal's structure and ground state.", "The magnetic order is undecided, since the lowest states are too close to rank with confidence.", "The gap depends on the order: in r²SCAN+U and on the same k-points, another state, with opposed spins and no net moment, has a gap that is 0.05 eV wider."]}, "run_times": {"this_property": ["r²SCAN+U single point with electric field gradients (20 atoms, 120 k-points, spin-polarised): 31 s on 16 vCPUs (Intel Xeon)."]}}